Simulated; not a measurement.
{"formula": "ScMoO4", "space_group": "Pbcn", "property": "Raman spectrum", "method": {"name": "harmonic modes at Γ, from force constants by displacements in r²SCAN+U", "program": "The DFT code, with our own scripts for the modes and their symmetries", "known_error": "In our tests on 11 magnets with a gap, ten of them with a U, half of 62 measured Raman lines were met within 1.2%, and nine in ten within 3.8%."}, "notes": ["Only a few kinds of bond are examined in naming a mode's motion, so it may also stretch others.", "Scattering by magnons is left out.", "The remaining notes are on the crystal's structure and ground state.", "The gap in r²SCAN+U may be too narrow, but a U on Mo or W can also open a gap in a crystal that is really a metal.", "r²SCAN+U can choose the wrong magnetic order, or give one to a crystal that really has none.", "A U can give moments to a compound with one d electron that really has none, as it does the metal SrVO₃, and VO₂, whose ions really pair."], "structure": {"cell": {"a": 4.747, "b": 5.75, "c": 10.144}, "sites": [["Sc", "4a", 0, 0, 0], ["Mo", "4c", 0, 0.3385, 0.25], ["O", "8d", 0.2041, 0.281, 0.0925], ["O", "8d", 0.2389, 0.0553, 0.3263]], "relaxed_in": "r²SCAN+U (U = 2.7 eV on Mo)", "starting_structure": "a calculated one from the Alexandria database"}, "values": {"lines_allowed_by_symmetry": 30, "strongest_line_cm-1": null, "strongest_line_percent_of_area": null, "strongest_line_efficiency_1e-9_per_cm_per_sr": null, "total_efficiency_1e-9_per_cm_per_sr": null, "lines": [{"frequency_cm-1": 101, "symmetry": "Ag", "kinetic_energy_and_motion": "Mo 81%, O 19%"}, {"frequency_cm-1": 127, "symmetry": "B1g", "kinetic_energy_and_motion": "Mo 70%, O 30%"}, {"frequency_cm-1": 170, "symmetry": "B3g", "kinetic_energy_and_motion": "O 61%, Mo 39%"}, {"frequency_cm-1": 210, "symmetry": "Ag", "kinetic_energy_and_motion": "O 99%"}, {"frequency_cm-1": 218, "symmetry": "B3g", "kinetic_energy_and_motion": "O 69%, Mo 31%"}, {"frequency_cm-1": 222, "symmetry": "B1g", "kinetic_energy_and_motion": "Mo 87%"}, {"frequency_cm-1": 242, "symmetry": "B3g", "kinetic_energy_and_motion": "O 54%, Mo 46%"}, {"frequency_cm-1": 256, "symmetry": "B1g", "kinetic_energy_and_motion": "O 83%, Mo 17%"}, {"frequency_cm-1": 272, "symmetry": "B2g", "kinetic_energy_and_motion": "O 55%, Mo 45%"}, {"frequency_cm-1": 291, "symmetry": "B2g", "kinetic_energy_and_motion": "O 64%, Mo 36%"}, {"frequency_cm-1": 314, "symmetry": "Ag", "kinetic_energy_and_motion": "O 87%"}, {"frequency_cm-1": 316, "symmetry": "B3g", "kinetic_energy_and_motion": "Mo 53%, O 47%"}, {"frequency_cm-1": 332, "symmetry": "B1g", "kinetic_energy_and_motion": "O 97%"}, {"frequency_cm-1": 394, "symmetry": "B2g", "kinetic_energy_and_motion": "O 93%"}, {"frequency_cm-1": 409, "symmetry": "Ag", "kinetic_energy_and_motion": "O 100%"}, {"frequency_cm-1": 425, "symmetry": "Ag", "kinetic_energy_and_motion": "O 98%"}, {"frequency_cm-1": 429, "symmetry": "B2g", "kinetic_energy_and_motion": "O 100%"}, {"frequency_cm-1": 431, "symmetry": "B1g", "kinetic_energy_and_motion": "O 98%"}, {"frequency_cm-1": 435, "symmetry": "B3g", "kinetic_energy_and_motion": "O 99%"}, {"frequency_cm-1": 449, "symmetry": "B3g", "kinetic_energy_and_motion": "O 97%"}, {"frequency_cm-1": 493, "symmetry": "B1g", "kinetic_energy_and_motion": "O 93%; stretches Mo–O"}, {"frequency_cm-1": 494, "symmetry": "B2g", "kinetic_energy_and_motion": "O 93%; stretches Mo–O"}, {"frequency_cm-1": 517, "symmetry": "B1g", "kinetic_energy_and_motion": "O 88%; stretches Mo–O"}, {"frequency_cm-1": 565, "symmetry": "Ag", "kinetic_energy_and_motion": "O 98%; stretches Mo–O"}, {"frequency_cm-1": 581, "symmetry": "B2g", "kinetic_energy_and_motion": "O 97%"}, {"frequency_cm-1": 650, "symmetry": "B3g", "kinetic_energy_and_motion": "O 92%; stretches Mo–O"}, {"frequency_cm-1": 663, "symmetry": "B1g", "kinetic_energy_and_motion": "O 99%; stretches Mo–O"}, {"frequency_cm-1": 729, "symmetry": "Ag", "kinetic_energy_and_motion": "O 100%; stretches Mo–O"}, {"frequency_cm-1": 767, "symmetry": "B2g", "kinetic_energy_and_motion": "O 99%; stretches Mo–O"}, {"frequency_cm-1": 770, "symmetry": "B3g", "kinetic_energy_and_motion": "O 81%, Mo 19%; stretches Mo–O"}], "optical_modes_by_where_symmetry_allows_them": {"Raman": "7Ag + 8B1g + 7B2g + 8B3g", "infrared": "10B1u + 9B2u + 10B3u", "neither Raman nor infrared": "10Au"}}, "ground_state": {"method": "r²SCAN+U", "program": "dft", "energy_above_hull_meV_per_atom": 37, "magnetic_order": "antiferromagnetic"}, "notes_on_the_results": {"notes": ["The lines' areas aren't calculated. The DFT code gives a magnet's only in a GGA, and in PBEsol without a U this one has no gap, or almost none.", "A separate calculation of its harmonic spectrum, by frozen waves, found no imaginary mode at its own wavevectors."]}, "run_times": {"this_property": ["r²SCAN+U finite-difference Γ-point phonons with their ground state (24 atoms, 80 k-points, spin-polarised): 40 min on 16 vCPUs (AMD EPYC).", "PBEsol single point (24 atoms, 36 k-points, spin-polarised): 21 s on 4 vCPUs (AMD EPYC).", "Together these used 11 vCPU-hours."]}}